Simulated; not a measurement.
{"series": "Ag adatoms on Pt(111), under strain", "what_changes": "the biaxial strain", "about": "These values are gathered from the members' own records, and the series may have further members that aren't given here. A pair of members is compared in the methods that have both. The methods disagree on it if two put it in opposite orders, each by more than any stated margin, and it's otherwise too close to tell if one is within that margin. Signs are counted likewise. A percentage is null where the mean size is within the margin. Agreement between methods doesn't show that they're right.", "quantities": [{"quantity": "barrier for hopping, in the easiest direction, in eV", "methods_and_checks": [{"for": ["3% of biaxial compression", "1.5% of biaxial compression", "1.5% of biaxial tension", "3% of biaxial tension"], "about": "Plane-wave PAW in the DFT code. Sites and paths were searched on a learned potential that was corrected to each member's first method, and were converged in every semilocal one, while any hybrid's values are single points. A barrier for hopping is the highest saddle on the lowest route that was found from the adatom's lowest site to a copy of it, less that site's energy. On flat faces, mostly of metals, r²SCAN+rVV10's barriers have a median error of 26% against 87 measurements, which misses our mark of 20%. No strained, capped, alloyed or partly covered metal was among them."}, {"for": ["no strain"], "about": "Plane-wave PAW in the DFT code. Sites and paths were searched on a learned potential that was corrected to each member's first method, and were converged in every semilocal one, while any hybrid's values are single points. A barrier for hopping is the highest saddle on the lowest route that was found from the adatom's lowest site to a copy of it, less that site's energy. On flat faces, mostly of metals, r²SCAN+rVV10's barriers have a median error of 26% against 87 measurements, which misses our mark of 20%."}], "members": [{"member": "3% of biaxial compression", "note": "Its own record lists a doubt.", "r²SCAN+rVV10": 0.095, "PBEsol": 0.102, "RPBE": 0.079}, {"member": "1.5% of biaxial compression", "note": "Its own record lists a doubt.", "r²SCAN+rVV10": 0.113, "PBEsol": 0.118, "RPBE": 0.09}, {"member": "no strain", "note": "Its own record lists a doubt.", "r²SCAN+rVV10": 0.126, "PBEsol": 0.132, "RPBE": 0.1}, {"member": "1.5% of biaxial tension", "note": "Its own record lists a doubt.", "PBEsol": 0.143, "r²SCAN+rVV10": 0.136, "RPBE": 0.108}, {"member": "3% of biaxial tension", "note": "Its own record lists a doubt.", "PBEsol": 0.154, "r²SCAN+rVV10": 0.147, "RPBE": 0.117}], "agreement": {"margin": 0.02, "all methods": {"on_each_member's_sign": {"agree": 5, "disagree": 0}, "on_each_pair's_order": {"agree": 4, "disagree": 0, "too_close_to_tell": 6}}, "PBEsol against r²SCAN+rVV10": {"on_each_member's_sign": {"agree": 5, "disagree": 0}, "on_each_pair's_order": {"agree": 6, "disagree": 0, "too_close_to_tell": 4}, "mean_difference": 0.0064, "mean_absolute_difference_as_percent_of_the_mean_size": 5.2, "mean_absolute_difference_in_changes_between_members_as_percent_of_their_mean_size": 3.9}, "RPBE against r²SCAN+rVV10": {"on_each_member's_sign": {"agree": 5, "disagree": 0}, "on_each_pair's_order": {"agree": 4, "disagree": 0, "too_close_to_tell": 6}, "mean_difference": -0.0246, "mean_absolute_difference_as_percent_of_the_mean_size": 19.9, "mean_absolute_difference_in_changes_between_members_as_percent_of_their_mean_size": 26.0}}}, {"quantity": "adsorption energy, in eV", "methods_and_checks": ["Plane-wave PAW in the DFT code. Sites and paths were searched on a learned potential that was corrected to each member's first method, and were converged in every semilocal one, while any hybrid's values are single points. An adsorption energy is from the clean slab and the free atom, and is negative where the atom binds. Against 26 measured adsorption energies of metal atoms, nearly all on metals, r²SCAN+rVV10's median error is 26% (0.53 eV; always guessing the measured median gives 15%), and it binds too strongly in 21. That misses our mark of 10%."], "members": [{"member": "3% of biaxial compression", "note": "Its own record lists a doubt.", "r²SCAN+rVV10": -2.949, "PBEsol": -2.785, "RPBE": -2.008}, {"member": "1.5% of biaxial compression", "note": "Its own record lists a doubt.", "r²SCAN+rVV10": -3.001, "PBEsol": -2.833, "RPBE": -2.057}, {"member": "no strain", "note": "Its own record lists a doubt.", "r²SCAN+rVV10": -3.063, "PBEsol": -2.894, "RPBE": -2.111}, {"member": "1.5% of biaxial tension", "note": "Its own record lists a doubt.", "PBEsol": -2.957, "r²SCAN+rVV10": -3.085, "RPBE": -2.161}, {"member": "3% of biaxial tension", "note": "Its own record lists a doubt.", "PBEsol": -3.018, "r²SCAN+rVV10": -3.132, "RPBE": -2.202}], "agreement": {"margin": 0.02, "all methods": {"on_each_member's_sign": {"agree": 5, "disagree": 0}, "on_each_pair's_order": {"agree": 10, "disagree": 0}}, "PBEsol against r²SCAN+rVV10": {"on_each_member's_sign": {"agree": 5, "disagree": 0}, "on_each_pair's_order": {"agree": 10, "disagree": 0}, "mean_difference": 0.149, "mean_absolute_difference_as_percent_of_the_mean_size": 4.9, "mean_absolute_difference_in_changes_between_members_as_percent_of_their_mean_size": 33.3}, "RPBE against r²SCAN+rVV10": {"on_each_member's_sign": {"agree": 5, "disagree": 0}, "on_each_pair's_order": {"agree": 10, "disagree": 0}, "mean_difference": 0.938, "mean_absolute_difference_as_percent_of_the_mean_size": 30.8, "mean_absolute_difference_in_changes_between_members_as_percent_of_their_mean_size": 15.6}}}]}